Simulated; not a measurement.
{"material": "amorphous BaMgO₂ on GaN", "family": "amorphous insulators on GaN and silicon carbide", "design": {"channel": "GaN", "host": "Mg", "guest": "Ba", "share": 0.5, "nitrogen": 0}, "what": "one periodic stack of amorphous BaMgO₂ and GaN(0001), with two interfaces", "formula": "Ba28Ga120Mg28H18N120O65", "method": "Quenched from the melt with the learned potential PET-MAD, and partly relaxed in r²SCAN with the channel's inner planes held. The barriers use this stack's line-up, HSE06 edges for the channel, and dielectric-dependent PBE0 edges for the vibrating glass. The channel is two mirrored halves, whose backs are capped with hydrogen and face each other across a gap.", "check_against_measurements": {"summary": "Barriers for holes were compared with 18 photoemission values from three groups, mostly of simple oxides on GaN. A change of insulator within one group's values was 0.63 eV off, against 1.03 eV for predicting no change, but among the metal oxides alone it was hardly better than predicting no change. Barriers for electrons failed the same check (1.6 eV off, no better than no change), and oxynitrides, the interface's own dipole and the other properties are unchecked.", "properties": {"barrier for holes": {"bar": "missed, with an error in a change of 0.63 eV, where 0.5 was allowed and predicting no change gives 1.03", "least_change_taken_as_resolved": "0.65 eV"}}, "failed": {"barrier for electrons": "an error in a change of 1.63 eV, against a bar of 0.50 and 1.60 for predicting no change"}}, "known_limit": "Against 12 measured cases on GaN and SiC, ten of this method's conduction edges were within about 0.8 eV, as often high as low. MgO's was about 3 eV too low, and that of an oxide of Al and Ti 1.5 eV too high. So a change in the barrier for electrons between insulators was no better than predicting none.", "caveats": ["By our own rule, a cell is partly crystallised if its cations' strongest Bragg peak is over half a perfect crystal's. Glassy ones have 0.15 to 0.4 of it, and some lie between.", "The hybrid's gaps of these glasses can miss those of real films by about 2 eV either way. Silica's is 9.9 eV against a measured 8.9 (Afanas'ev and Stesmans, 2000), and MgO's barriers on GaN are 2.3 eV for holes and 0.1 for electrons, against a measured 1.2 and 2.8 (Supardan and colleagues, 2019)."], "against_photoemission": "This very pair wasn't compared. In the check's MgO on GaN, the insulator's conduction edge over the channel's valence edge is 2.91 eV below one group's measured value, and the barrier for holes is 1.12 eV above one group's measured value. This design may miss by another amount.", "quench_ps": 13.8, "partly_crystallised": false, "strongest_bragg_peak_of_the_cations": 0.15, "barriers_ev": {"electrons": 1.366, "holes": 0.17}, "r2scan_gap_at_one_k_point_ev": 0.874, "largest_force_left_ev_angstrom": 0.27, "structure_from_learned_potential": {"lattice_angstrom": [[9.567, 5.524, 0.0], [-9.567, 5.524, 0.0], [0.0, 0.0, 52.872]], "sites_fractional": [["Ga", 0.0027, 0.5068, 0.5324], ["Ga", 0.1685, 0.8382, 0.5313], ["Ga", 0.0033, 0.0119, 0.5311], ["Ga", 0.1665, 0.3372, 0.5317], ["Ga", 0.3322, 0.6729, 0.5314], ["Ga", 0.335, 0.1715, 0.5314], ["Ga", 0.5029, 0.5, 0.5311], ["Ga", 0.6644, 0.8374, 0.5314], ["Ga", 0.5006, 0.0033, 0.5314], ["Ga", 0.6685, 0.335, 0.533], ["Ga", 0.8346, 0.6733, 0.5297], ["Ga", 0.8325, 0.1697, 0.5218], ["N", 0.1649, 0.6702, 0.5187], ["N", 0.3349, 0.0042, 0.5188], ["N", 0.1699, 0.174, 0.5184], ["N", 0.3343, 0.5037, 0.5197], ["N", 0.5004, 0.8378, 0.5184], ["N", 0.5035, 0.3339, 0.5189], ["N", 0.6671, 0.6719, 0.5186], ["N", 0.8328, 0.0018, 0.5182], ["N", 0.6653, 0.1697, 0.5181], ["N", 0.8342, 0.5039, 0.5194], ["N", 0.0017, 0.8417, 0.5191], ["N", 0.0007, 0.3391, 0.5186], ["Ga", 0.1667, 0.6675, 0.4819], ["Ga", 0.3331, 0.0004, 0.482], ["Ga", 0.1676, 0.1677, 0.4818], ["Ga", 0.334, 0.501, 0.4823], ["Ga", 0.4998, 0.8337, 0.4818], ["Ga", 0.5004, 0.3332, 0.482], ["Ga", 0.6664, 0.6669, 0.4817], ["Ga", 0.8332, 0.9971, 0.4806], ["Ga", 0.6631, 0.167, 0.4807], ["Ga", 0.8333, 0.5, 0.4823], ["Ga", 0.0008, 0.8343, 0.4819], ["Ga", 0.0034, 0.3372, 0.4808], ["N", 0.0, 0.5, 0.4694], ["N", 0.1667, 0.8333, 0.4694], ["N", 0.0, 0.0, 0.4694], ["N", 0.1667, 0.3333, 0.4694], ["N", 0.3333, 0.6667, 0.4694], ["N", 0.3333, 0.1667, 0.4694], ["N", 0.5, 0.5, 0.4694], ["N", 0.6667, 0.8333, 0.4694], ["N", 0.5, 0.0, 0.4694], ["N", 0.6667, 0.3333, 0.4694], ["N", 0.8333, 0.6667, 0.4694], ["N", 0.8333, 0.1667, 0.4694], ["Ga", 0.0, 0.5, 0.4324], ["Ga", 0.1667, 0.8333, 0.4324], ["Ga", 0.0, 0.0, 0.4324], ["Ga", 0.1667, 0.3333, 0.4324], ["Ga", 0.3333, 0.6667, 0.4324], ["Ga", 0.3333, 0.1667, 0.4324], ["Ga", 0.5, 0.5, 0.4324], ["Ga", 0.6667, 0.8333, 0.4324], ["Ga", 0.5, 0.0, 0.4324], ["Ga", 0.6667, 0.3333, 0.4324], ["Ga", 0.8333, 0.6667, 0.4324], ["Ga", 0.8333, 0.1667, 0.4324], ["N", 0.1667, 0.6667, 0.4203], ["N", 0.3333, 1.0, 0.4203], ["N", 0.1667, 0.1667, 0.4203], ["N", 0.3333, 0.5, 0.4203], ["N", 0.5, 0.8333, 0.4203], ["N", 0.5, 0.3333, 0.4203], ["N", 0.6667, 0.6667, 0.4203], ["N", 0.8333, 1.0, 0.4203], ["N", 0.6667, 0.1667, 0.4203], ["N", 0.8333, 0.5, 0.4203], ["N", 0.0, 0.8333, 0.4203], ["N", 1.0, 0.3333, 0.4203], ["Ga", 0.1667, 0.6667, 0.3833], ["Ga", 0.3333, 1.0, 0.3833], ["Ga", 0.1667, 0.1667, 0.3833], ["Ga", 0.3333, 0.5, 0.3833], ["Ga", 0.5, 0.8333, 0.3833], ["Ga", 0.5, 0.3333, 0.3833], ["Ga", 0.6667, 0.6667, 0.3833], ["Ga", 0.8333, 1.0, 0.3833], ["Ga", 0.6667, 0.1667, 0.3833], ["Ga", 0.8333, 0.5, 0.3833], ["Ga", 0.0, 0.8333, 0.3833], ["Ga", 1.0, 0.3333, 0.3833], ["N", 0.0, 0.5, 0.3712], ["N", 0.1667, 0.8333, 0.3712], ["N", 0.0, 0.0, 0.3712], ["N", 0.1667, 0.3333, 0.3712], ["N", 0.3333, 0.6667, 0.3712], ["N", 0.3333, 0.1667, 0.3712], ["N", 0.5, 0.5, 0.3712], ["N", 0.6667, 0.8333, 0.3712], ["N", 0.5, 0.0, 0.3712], ["N", 0.6667, 0.3333, 0.3712], ["N", 0.8333, 0.6667, 0.3712], ["N", 0.8333, 0.1667, 0.3712], ["Ga", 0.0, 0.5, 0.3342], ["Ga", 0.1667, 0.8333, 0.3342], ["Ga", 0.0, 0.0, 0.3342], ["Ga", 0.1667, 0.3333, 0.3342], ["Ga", 0.3333, 0.6667, 0.3342], ["Ga", 0.3333, 0.1667, 0.3342], ["Ga", 0.5, 0.5, 0.3342], ["Ga", 0.6667, 0.8333, 0.3342], ["Ga", 0.5, 0.0, 0.3342], ["Ga", 0.6667, 0.3333, 0.3342], ["Ga", 0.8333, 0.6667, 0.3342], ["Ga", 0.8333, 0.1667, 0.3342], ["N", 0.1667, 0.6667, 0.3221], ["N", 0.3333, 1.0, 0.3221], ["N", 0.1667, 0.1667, 0.3221], ["N", 0.3333, 0.5, 0.3221], ["N", 0.5, 0.8333, 0.3221], ["N", 0.5, 0.3333, 0.3221], ["N", 0.6667, 0.6667, 0.3221], ["N", 0.8333, 1.0, 0.3221], ["N", 0.6667, 0.1667, 0.3221], ["N", 0.8333, 0.5, 0.3221], ["N", 0.0, 0.8333, 0.3221], ["N", 1.0, 0.3333, 0.3221], ["H", 0.3333, 1.0, 0.3028], ["H", 0.1667, 0.1667, 0.3028], ["H", 0.3333, 0.5, 0.3028], ["H", 0.5, 0.8333, 0.3028], ["H", 0.6667, 0.6667, 0.3028], ["H", 0.6667, 0.1667, 0.3028], ["H", 0.8333, 0.5, 0.3028], ["H", 0.0, 0.8333, 0.3028], ["H", 1.0, 0.3333, 0.3028], ["Ga", 0.9996, 0.4992, 0.006], ["Ga", 0.1685, 0.8333, 0.9989], ["Ga", 0.0018, 0.0015, 0.9985], ["Ga", 0.1703, 0.3381, 0.9981], ["Ga", 0.3358, 0.6659, 0.9994], ["Ga", 0.3339, 0.1674, 0.0062], ["Ga", 0.4997, 0.5014, 0.0011], ["Ga", 0.6683, 0.8336, 0.0079], ["Ga", 0.5042, 0.0021, 0.9979], ["Ga", 0.6643, 0.3301, 0.998], ["Ga", 0.8321, 0.6665, 0.9979], ["Ga", 0.8303, 0.1651, 0.9979], ["N", 0.1683, 0.6675, 0.0121], ["N", 0.3354, 0.9992, 0.0117], ["N", 0.1662, 0.1688, 0.0118], ["N", 0.3326, 0.5008, 0.0129], ["N", 0.5006, 0.8351, 0.0125], ["N", 0.5017, 0.3343, 0.0127], ["N", 0.6701, 0.6668, 0.0132], ["N", 0.837, 0.0026, 0.0122], ["N", 0.6665, 0.1664, 0.0119], ["N", 0.8309, 0.4995, 0.0114], ["N", 0.0011, 0.8332, 0.0112], ["N", 0.999, 0.3305, 0.0115], ["Ga", 0.1683, 0.6682, 0.0496], ["Ga", 0.3339, 0.9984, 0.0494], ["Ga", 0.1652, 0.1672, 0.0494], ["Ga", 0.3328, 0.4999, 0.0491], ["Ga", 0.4982, 0.8338, 0.0498], ["Ga", 0.5019, 0.3346, 0.0498], ["Ga", 0.6675, 0.6649, 0.0501], ["Ga", 0.8362, 0.0028, 0.0496], ["Ga", 0.6667, 0.1666, 0.0484], ["Ga", 0.8313, 0.4999, 0.0492], ["Ga", 0.9999, 0.8331, 0.0482], ["Ga", 0.9999, 0.3312, 0.0492], ["N", 0.0, 0.5, 0.0612], ["N", 0.1667, 0.8333, 0.0612], ["N", 0.0, 0.0, 0.0612], ["N", 0.1667, 0.3333, 0.0612], ["N", 0.3333, 0.6667, 0.0612], ["N", 0.3333, 0.1667, 0.0612], ["N", 0.5, 0.5, 0.0612], ["N", 0.6667, 0.8333, 0.0612], ["N", 0.5, 0.0, 0.0612], ["N", 0.6667, 0.3333, 0.0612], ["N", 0.8333, 0.6667, 0.0612], ["N", 0.8333, 0.1667, 0.0612], ["Ga", 0.0, 0.5, 0.0982], ["Ga", 0.1667, 0.8333, 0.0982], ["Ga", 0.0, 0.0, 0.0982], ["Ga", 0.1667, 0.3333, 0.0982], ["Ga", 0.3333, 0.6667, 0.0982], ["Ga", 0.3333, 0.1667, 0.0982], ["Ga", 0.5, 0.5, 0.0982], ["Ga", 0.6667, 0.8333, 0.0982], ["Ga", 0.5, 0.0, 0.0982], ["Ga", 0.6667, 0.3333, 0.0982], ["Ga", 0.8333, 0.6667, 0.0982], ["Ga", 0.8333, 0.1667, 0.0982], ["N", 0.1667, 0.6667, 0.1104], ["N", 0.3333, 1.0, 0.1104], ["N", 0.1667, 0.1667, 0.1104], ["N", 0.3333, 0.5, 0.1104], ["N", 0.5, 0.8333, 0.1104], ["N", 0.5, 0.3333, 0.1104], ["N", 0.6667, 0.6667, 0.1104], ["N", 0.8333, 1.0, 0.1104], ["N", 0.6667, 0.1667, 0.1104], ["N", 0.8333, 0.5, 0.1104], ["N", 0.0, 0.8333, 0.1104], ["N", 1.0, 0.3333, 0.1104], ["Ga", 0.1667, 0.6667, 0.1474], ["Ga", 0.3333, 1.0, 0.1474], ["Ga", 0.1667, 0.1667, 0.1474], ["Ga", 0.3333, 0.5, 0.1474], ["Ga", 0.5, 0.8333, 0.1474], ["Ga", 0.5, 0.3333, 0.1474], ["Ga", 0.6667, 0.6667, 0.1474], ["Ga", 0.8333, 1.0, 0.1474], ["Ga", 0.6667, 0.1667, 0.1474], ["Ga", 0.8333, 0.5, 0.1474], ["Ga", 0.0, 0.8333, 0.1474], ["Ga", 1.0, 0.3333, 0.1474], ["N", 0.0, 0.5, 0.1595], ["N", 0.1667, 0.8333, 0.1595], ["N", 0.0, 0.0, 0.1595], ["N", 0.1667, 0.3333, 0.1595], ["N", 0.3333, 0.6667, 0.1595], ["N", 0.3333, 0.1667, 0.1595], ["N", 0.5, 0.5, 0.1595], ["N", 0.6667, 0.8333, 0.1595], ["N", 0.5, 0.0, 0.1595], ["N", 0.6667, 0.3333, 0.1595], ["N", 0.8333, 0.6667, 0.1595], ["N", 0.8333, 0.1667, 0.1595], ["Ga", 0.0, 0.5, 0.1965], ["Ga", 0.1667, 0.8333, 0.1965], ["Ga", 0.0, 0.0, 0.1965], ["Ga", 0.1667, 0.3333, 0.1965], ["Ga", 0.3333, 0.6667, 0.1965], ["Ga", 0.3333, 0.1667, 0.1965], ["Ga", 0.5, 0.5, 0.1965], ["Ga", 0.6667, 0.8333, 0.1965], ["Ga", 0.5, 0.0, 0.1965], ["Ga", 0.6667, 0.3333, 0.1965], ["Ga", 0.8333, 0.6667, 0.1965], ["Ga", 0.8333, 0.1667, 0.1965], ["N", 0.1667, 0.6667, 0.2086], ["N", 0.3333, 1.0, 0.2086], ["N", 0.1667, 0.1667, 0.2086], ["N", 0.3333, 0.5, 0.2086], ["N", 0.5, 0.8333, 0.2086], ["N", 0.5, 0.3333, 0.2086], ["N", 0.6667, 0.6667, 0.2086], ["N", 0.8333, 1.0, 0.2086], ["N", 0.6667, 0.1667, 0.2086], ["N", 0.8333, 0.5, 0.2086], ["N", 0.0, 0.8333, 0.2086], ["N", 1.0, 0.3333, 0.2086], ["H", 0.3333, 1.0, 0.2279], ["H", 0.1667, 0.1667, 0.2279], ["H", 0.3333, 0.5, 0.2279], ["H", 0.5, 0.8333, 0.2279], ["H", 0.6667, 0.6667, 0.2279], ["H", 0.6667, 0.1667, 0.2279], ["H", 0.8333, 0.5, 0.2279], ["H", 0.0, 0.8333, 0.2279], ["H", 1.0, 0.3333, 0.2279], ["Mg", 0.391, 0.8322, 0.6908], ["O", 0.5864, 0.2426, 0.7091], ["O", 0.8777, 0.4885, 0.7452], ["Mg", 0.3415, 0.6559, 0.6431], ["Ba", 0.1714, 0.9387, 0.808], ["Mg", 0.5884, 0.9886, 0.8289], ["O", 0.9452, 0.4999, 0.669], ["O", 0.0876, 0.8414, 0.6882], ["Ba", 0.5223, 0.3122, 0.602], ["O", 0.9968, 0.5012, 0.5672], ["O", 0.6809, 0.1671, 0.912], ["O", 0.2217, 0.667, 0.705], ["Ba", 0.2765, 0.2836, 0.7705], ["Ba", 0.8733, 0.1811, 0.7893], ["O", 0.3886, 0.8218, 0.9138], ["O", 0.7317, 0.1541, 0.7525], ["O", 0.6965, 0.3312, 0.5671], ["Ba", 0.9547, 0.05, 0.7282], ["Mg", 0.5041, 0.1905, 0.8247], ["O", 0.5073, 0.5178, 0.9678], ["O", 0.9123, 0.9847, 0.6762], ["Mg", 0.3311, 0.8281, 0.9483], ["O", 0.3892, 0.174, 0.796], ["O", 0.2675, 0.7729, 0.6557], ["Ba", 0.1534, 0.0199, 0.6428], ["O", 0.5418, 0.9463, 0.6654], ["O", 0.193, 0.0954, 0.7375], ["Ba", 0.3683, 0.6258, 0.8838], ["Ba", 0.7139, 0.9011, 0.6401], ["Ba", 0.4734, 0.0012, 0.7713], ["O", 0.5264, 0.4991, 0.5652], ["Mg", 0.6423, 0.1081, 0.7193], ["O", 0.0035, 0.0288, 0.5658], ["Mg", 0.0064, 0.8346, 0.9552], ["O", 0.172, 0.832, 0.9641], ["O", 0.8343, 0.6742, 0.9635], ["Ba", 0.1291, 0.5452, 0.7899], ["Ba", 0.1397, 0.686, 0.6024], ["Ba", 0.9035, 0.2578, 0.5879], ["O", 0.6421, 0.6487, 0.614], ["Mg", 0.1737, 0.1811, 0.5813], ["O", 0.1789, 0.3527, 0.9642], ["Ba", 0.6127, 0.8342, 0.9368], ["Mg", 0.8981, 0.8119, 0.6869], ["Ba", 0.4861, 0.5165, 0.8239], ["O", 0.4521, 0.7924, 0.6156], ["O", 0.7518, 0.6838, 0.802], ["O", 0.2206, 0.4014, 0.8171], ["O", 0.5023, 0.9904, 0.9635], ["Mg", 0.0004, 0.8636, 0.5764], ["O", 0.142, 0.3239, 0.5662], ["O", 0.1733, 0.4939, 0.6281], ["Mg", 0.8338, 0.7008, 0.6213], ["Mg", 0.6683, 0.6775, 0.5776], ["Mg", 0.3422, 0.0106, 0.5793], ["O", 0.9685, 0.2482, 0.8775], ["O", 0.6028, 0.3906, 0.6511], ["Ba", 0.4615, 0.0285, 0.8857], ["O", 0.8681, 0.2036, 0.6403], ["O", 0.2167, 0.7996, 0.7783], ["O", 0.8151, 0.1472, 0.9641], ["Mg", 0.8074, 0.5135, 0.6503], ["Mg", 0.5838, 0.5554, 0.648], ["Mg", 0.8168, 0.883, 0.8124], ["O", 0.3462, 0.6779, 0.9654], ["Ba", 0.0769, 0.7477, 0.736], ["Mg", 0.8904, 0.3229, 0.734], ["Mg", 0.0161, 0.3971, 0.6507], ["Ba", 0.3446, 0.5151, 0.5906], ["O", 0.6566, 0.9093, 0.8026], ["O", 0.9906, 0.0393, 0.7983], ["O", 0.1661, 0.8565, 0.5662], ["O", 0.7954, 0.9476, 0.905], ["O", 0.6615, 0.0018, 0.8631], ["O", 0.6574, 0.8365, 0.5663], ["Ba", 0.003, 0.1767, 0.9333], ["Mg", 0.9275, 0.1618, 0.6741], ["O", 0.3298, 0.6938, 0.5655], ["Mg", 0.7869, 0.1078, 0.8907], ["O", 0.0649, 0.3388, 0.7489], ["O", 0.8552, 0.5377, 0.6142], ["O", 0.4097, 0.9941, 0.8373], ["Ba", 0.815, 0.3299, 0.8509], ["O", 0.8331, 0.192, 0.7031], ["O", 0.1158, 0.3166, 0.6722], ["O", 0.242, 0.2537, 0.6164], ["O", 0.4445, 0.5586, 0.9195], ["O", 0.0001, 0.8619, 0.6125], ["O", 0.7859, 0.6788, 0.6593], ["O", 0.591, 0.673, 0.8623], ["O", 0.8904, 0.8974, 0.8472], ["Ba", 0.2394, 0.4617, 0.7098], ["O", 0.5322, 0.4895, 0.7557], ["O", 0.6503, 0.3185, 0.9643], ["O", 0.8404, 0.6846, 0.5658], ["O", 0.3683, 0.0342, 0.6165], ["O", 0.5945, 0.373, 0.8423], ["Ba", 0.7189, 0.4274, 0.7835], ["Mg", 0.3482, 0.5136, 0.9514], ["Mg", 0.8358, 0.5146, 0.5775], ["Ba", 0.6367, 0.4889, 0.9339], ["Ba", 0.0777, 0.1727, 0.8452], ["Mg", 0.4995, 0.8472, 0.5798], ["O", 0.0081, 0.0005, 0.9642], ["Ba", 0.6627, 0.7389, 0.7608], ["Mg", 0.1067, 0.6821, 0.6775], ["O", 0.3291, 0.1692, 0.5665], ["Mg", 0.4173, 0.9198, 0.636], ["Mg", 0.7344, 0.8679, 0.8696], ["Mg", 0.6633, 0.1667, 0.9483], ["O", 0.6724, 0.1827, 0.8142], ["O", 0.4116, 0.5431, 0.6584], ["Ba", 0.6663, 0.2118, 0.6652], ["Ba", 0.3269, 0.084, 0.7043], ["O", 0.5054, 0.0113, 0.5661], ["Ba", 0.8189, 0.6414, 0.8445], ["Ba", 0.6843, 0.4914, 0.7148], ["O", 0.4519, 0.9481, 0.7217], ["O", 0.929, 0.5054, 0.8174], ["Mg", 0.2443, 0.3727, 0.644], ["O", 0.8343, 0.776, 0.7236]]}, "structure_after_r2scan": {"lattice_angstrom": [[9.567, 5.524, 0.0], [-9.567, 5.524, 0.0], [0.0, 0.0, 52.872]], "sites_fractional": [["Ga", 0.0008, 0.5015, 0.5321], ["Ga", 0.1679, 0.8358, 0.5315], ["Ga", 0.003, 0.0088, 0.5311], ["Ga", 0.1682, 0.3354, 0.5321], ["Ga", 0.3314, 0.668, 0.5315], ["Ga", 0.3349, 0.1685, 0.5313], ["Ga", 0.5006, 0.4973, 0.531], ["Ga", 0.6636, 0.8337, 0.5315], ["Ga", 0.4995, 0.9993, 0.5312], ["Ga", 0.6655, 0.3325, 0.5327], ["Ga", 0.8343, 0.6693, 0.5298], ["Ga", 0.8322, 0.1679, 0.5233], ["N", 0.1644, 0.6676, 0.5189], ["N", 0.3341, 0.0013, 0.5186], ["N", 0.1695, 0.1712, 0.5184], ["N", 0.3336, 0.5011, 0.5191], ["N", 0.4997, 0.834, 0.5183], ["N", 0.5016, 0.3319, 0.5185], ["N", 0.6672, 0.669, 0.5186], ["N", 0.832, 0.9998, 0.5184], ["N", 0.6649, 0.1672, 0.5182], ["N", 0.8332, 0.5006, 0.519], ["N", 0.0011, 0.8386, 0.519], ["N", 0.0014, 0.3354, 0.5185], ["Ga", 0.1667, 0.6673, 0.4822], ["Ga", 0.3331, 0.0002, 0.4821], ["Ga", 0.1678, 0.1677, 0.482], ["Ga", 0.3338, 0.5005, 0.4824], ["Ga", 0.4996, 0.8331, 0.482], ["Ga", 0.5001, 0.333, 0.4821], ["Ga", 0.6664, 0.6666, 0.482], ["Ga", 0.833, 0.9973, 0.4811], ["Ga", 0.6636, 0.1668, 0.4811], ["Ga", 0.8332, 0.4998, 0.4823], ["Ga", 0.0007, 0.834, 0.4821], ["Ga", 0.0031, 0.3363, 0.4812], ["N", 0.0, 0.5, 0.4694], ["N", 0.1667, 0.8333, 0.4694], ["N", 0.0, 0.0, 0.4694], ["N", 0.1667, 0.3333, 0.4694], ["N", 0.3333, 0.6667, 0.4694], ["N", 0.3333, 0.1667, 0.4694], ["N", 0.5, 0.5, 0.4694], ["N", 0.6667, 0.8333, 0.4694], ["N", 0.5, 0.0, 0.4694], ["N", 0.6667, 0.3333, 0.4694], ["N", 0.8333, 0.6667, 0.4694], ["N", 0.8333, 0.1667, 0.4694], ["Ga", 0.0, 0.5, 0.4324], ["Ga", 0.1667, 0.8333, 0.4324], ["Ga", 0.0, 0.0, 0.4324], ["Ga", 0.1667, 0.3333, 0.4324], ["Ga", 0.3333, 0.6667, 0.4324], ["Ga", 0.3333, 0.1667, 0.4324], ["Ga", 0.5, 0.5, 0.4324], ["Ga", 0.6667, 0.8333, 0.4324], ["Ga", 0.5, 0.0, 0.4324], ["Ga", 0.6667, 0.3333, 0.4324], ["Ga", 0.8333, 0.6667, 0.4324], ["Ga", 0.8333, 0.1667, 0.4324], ["N", 0.1667, 0.6667, 0.4203], ["N", 0.3333, 1.0, 0.4203], ["N", 0.1667, 0.1667, 0.4203], ["N", 0.3333, 0.5, 0.4203], ["N", 0.5, 0.8333, 0.4203], ["N", 0.5, 0.3333, 0.4203], ["N", 0.6667, 0.6667, 0.4203], ["N", 0.8333, 1.0, 0.4203], ["N", 0.6667, 0.1667, 0.4203], ["N", 0.8333, 0.5, 0.4203], ["N", 0.0, 0.8333, 0.4203], ["N", 1.0, 0.3333, 0.4203], ["Ga", 0.1667, 0.6667, 0.3833], ["Ga", 0.3333, 1.0, 0.3833], ["Ga", 0.1667, 0.1667, 0.3833], ["Ga", 0.3333, 0.5, 0.3833], ["Ga", 0.5, 0.8333, 0.3833], ["Ga", 0.5, 0.3333, 0.3833], ["Ga", 0.6667, 0.6667, 0.3833], ["Ga", 0.8333, 1.0, 0.3833], ["Ga", 0.6667, 0.1667, 0.3833], ["Ga", 0.8333, 0.5, 0.3833], ["Ga", 0.0, 0.8333, 0.3833], ["Ga", 1.0, 0.3333, 0.3833], ["N", 0.0, 0.5, 0.3712], ["N", 0.1667, 0.8333, 0.3712], ["N", 0.0, 0.0, 0.3712], ["N", 0.1667, 0.3333, 0.3712], ["N", 0.3333, 0.6667, 0.3712], ["N", 0.3333, 0.1667, 0.3712], ["N", 0.5, 0.5, 0.3712], ["N", 0.6667, 0.8333, 0.3712], ["N", 0.5, 0.0, 0.3712], ["N", 0.6667, 0.3333, 0.3712], ["N", 0.8333, 0.6667, 0.3712], ["N", 0.8333, 0.1667, 0.3712], ["Ga", 0.0, 0.5, 0.3342], ["Ga", 0.1667, 0.8333, 0.3342], ["Ga", 0.0, 0.0, 0.3342], ["Ga", 0.1667, 0.3333, 0.3342], ["Ga", 0.3333, 0.6667, 0.3342], ["Ga", 0.3333, 0.1667, 0.3342], ["Ga", 0.5, 0.5, 0.3342], ["Ga", 0.6667, 0.8333, 0.3342], ["Ga", 0.5, 0.0, 0.3342], ["Ga", 0.6667, 0.3333, 0.3342], ["Ga", 0.8333, 0.6667, 0.3342], ["Ga", 0.8333, 0.1667, 0.3342], ["N", 0.1667, 0.6667, 0.3221], ["N", 0.3333, 1.0, 0.3221], ["N", 0.1667, 0.1667, 0.3221], ["N", 0.3333, 0.5, 0.3221], ["N", 0.5, 0.8333, 0.3221], ["N", 0.5, 0.3333, 0.3221], ["N", 0.6667, 0.6667, 0.3221], ["N", 0.8333, 1.0, 0.3221], ["N", 0.6667, 0.1667, 0.3221], ["N", 0.8333, 0.5, 0.3221], ["N", 0.0, 0.8333, 0.3221], ["N", 1.0, 0.3333, 0.3221], ["H", 0.3333, 1.0, 0.3028], ["H", 0.1667, 0.1667, 0.3028], ["H", 0.3333, 0.5, 0.3028], ["H", 0.5, 0.8333, 0.3028], ["H", 0.6667, 0.6667, 0.3028], ["H", 0.6667, 0.1667, 0.3028], ["H", 0.8333, 0.5, 0.3028], ["H", 0.0, 0.8333, 0.3028], ["H", 1.0, 0.3333, 0.3028], ["Ga", 0.9988, 0.4988, 0.0057], ["Ga", 0.1663, 0.8322, 0.9984], ["Ga", 0.0006, 0.0006, 0.9981], ["Ga", 0.1688, 0.336, 0.998], ["Ga", 0.3336, 0.6638, 0.9992], ["Ga", 0.3331, 0.1668, 0.0058], ["Ga", 0.4991, 0.5018, 0.0006], ["Ga", 0.6676, 0.8327, 0.0073], ["Ga", 0.5018, 0.9997, 0.9977], ["Ga", 0.6623, 0.3282, 0.9971], ["Ga", 0.8306, 0.665, 0.9977], ["Ga", 0.8288, 0.164, 0.998], ["N", 0.1671, 0.6672, 0.0121], ["N", 0.3335, 0.9982, 0.0116], ["N", 0.1654, 0.1674, 0.0119], ["N", 0.3313, 0.4993, 0.0129], ["N", 0.4992, 0.8331, 0.0123], ["N", 0.5008, 0.334, 0.0123], ["N", 0.6696, 0.6664, 0.0131], ["N", 0.836, 0.0015, 0.0122], ["N", 0.6643, 0.1651, 0.0118], ["N", 0.8294, 0.4975, 0.0111], ["N", 0.9997, 0.832, 0.0112], ["N", 0.9982, 0.3303, 0.0115], ["Ga", 0.1681, 0.6682, 0.0493], ["Ga", 0.3336, 0.9982, 0.0491], ["Ga", 0.165, 0.167, 0.0492], ["Ga", 0.3326, 0.4997, 0.049], ["Ga", 0.4982, 0.8337, 0.0495], ["Ga", 0.5019, 0.3346, 0.0494], ["Ga", 0.6675, 0.6651, 0.0499], ["Ga", 0.8359, 0.0025, 0.0494], ["Ga", 0.6663, 0.1665, 0.0482], ["Ga", 0.8309, 0.4996, 0.0489], ["Ga", 0.9998, 0.8331, 0.048], ["Ga", 0.9999, 0.3313, 0.049], ["N", 0.0, 0.5, 0.0612], ["N", 0.1667, 0.8333, 0.0612], ["N", 0.0, 0.0, 0.0612], ["N", 0.1667, 0.3333, 0.0612], ["N", 0.3333, 0.6667, 0.0612], ["N", 0.3333, 0.1667, 0.0612], ["N", 0.5, 0.5, 0.0612], ["N", 0.6667, 0.8333, 0.0612], ["N", 0.5, 0.0, 0.0612], ["N", 0.6667, 0.3333, 0.0612], ["N", 0.8333, 0.6667, 0.0612], ["N", 0.8333, 0.1667, 0.0612], ["Ga", 0.0, 0.5, 0.0982], ["Ga", 0.1667, 0.8333, 0.0982], ["Ga", 0.0, 0.0, 0.0982], ["Ga", 0.1667, 0.3333, 0.0982], ["Ga", 0.3333, 0.6667, 0.0982], ["Ga", 0.3333, 0.1667, 0.0982], ["Ga", 0.5, 0.5, 0.0982], ["Ga", 0.6667, 0.8333, 0.0982], ["Ga", 0.5, 0.0, 0.0982], ["Ga", 0.6667, 0.3333, 0.0982], ["Ga", 0.8333, 0.6667, 0.0982], ["Ga", 0.8333, 0.1667, 0.0982], ["N", 0.1667, 0.6667, 0.1104], ["N", 0.3333, 1.0, 0.1104], ["N", 0.1667, 0.1667, 0.1104], ["N", 0.3333, 0.5, 0.1104], ["N", 0.5, 0.8333, 0.1104], ["N", 0.5, 0.3333, 0.1104], ["N", 0.6667, 0.6667, 0.1104], ["N", 0.8333, 1.0, 0.1104], ["N", 0.6667, 0.1667, 0.1104], ["N", 0.8333, 0.5, 0.1104], ["N", 0.0, 0.8333, 0.1104], ["N", 1.0, 0.3333, 0.1104], ["Ga", 0.1667, 0.6667, 0.1474], ["Ga", 0.3333, 1.0, 0.1474], ["Ga", 0.1667, 0.1667, 0.1474], ["Ga", 0.3333, 0.5, 0.1474], ["Ga", 0.5, 0.8333, 0.1474], ["Ga", 0.5, 0.3333, 0.1474], ["Ga", 0.6667, 0.6667, 0.1474], ["Ga", 0.8333, 1.0, 0.1474], ["Ga", 0.6667, 0.1667, 0.1474], ["Ga", 0.8333, 0.5, 0.1474], ["Ga", 0.0, 0.8333, 0.1474], ["Ga", 1.0, 0.3333, 0.1474], ["N", 0.0, 0.5, 0.1595], ["N", 0.1667, 0.8333, 0.1595], ["N", 0.0, 0.0, 0.1595], ["N", 0.1667, 0.3333, 0.1595], ["N", 0.3333, 0.6667, 0.1595], ["N", 0.3333, 0.1667, 0.1595], ["N", 0.5, 0.5, 0.1595], ["N", 0.6667, 0.8333, 0.1595], ["N", 0.5, 0.0, 0.1595], ["N", 0.6667, 0.3333, 0.1595], ["N", 0.8333, 0.6667, 0.1595], ["N", 0.8333, 0.1667, 0.1595], ["Ga", 0.0, 0.5, 0.1965], ["Ga", 0.1667, 0.8333, 0.1965], ["Ga", 0.0, 0.0, 0.1965], ["Ga", 0.1667, 0.3333, 0.1965], ["Ga", 0.3333, 0.6667, 0.1965], ["Ga", 0.3333, 0.1667, 0.1965], ["Ga", 0.5, 0.5, 0.1965], ["Ga", 0.6667, 0.8333, 0.1965], ["Ga", 0.5, 0.0, 0.1965], ["Ga", 0.6667, 0.3333, 0.1965], ["Ga", 0.8333, 0.6667, 0.1965], ["Ga", 0.8333, 0.1667, 0.1965], ["N", 0.1667, 0.6667, 0.2086], ["N", 0.3333, 1.0, 0.2086], ["N", 0.1667, 0.1667, 0.2086], ["N", 0.3333, 0.5, 0.2086], ["N", 0.5, 0.8333, 0.2086], ["N", 0.5, 0.3333, 0.2086], ["N", 0.6667, 0.6667, 0.2086], ["N", 0.8333, 1.0, 0.2086], ["N", 0.6667, 0.1667, 0.2086], ["N", 0.8333, 0.5, 0.2086], ["N", 0.0, 0.8333, 0.2086], ["N", 1.0, 0.3333, 0.2086], ["H", 0.3333, 1.0, 0.2279], ["H", 0.1667, 0.1667, 0.2279], ["H", 0.3333, 0.5, 0.2279], ["H", 0.5, 0.8333, 0.2279], ["H", 0.6667, 0.6667, 0.2279], ["H", 0.6667, 0.1667, 0.2279], ["H", 0.8333, 0.5, 0.2279], ["H", 0.0, 0.8333, 0.2279], ["H", 1.0, 0.3333, 0.2279], ["Mg", 0.4205, 0.8119, 0.6967], ["O", 0.5532, 0.1942, 0.7084], ["O", 0.836, 0.4575, 0.7413], ["Mg", 0.3158, 0.6406, 0.6482], ["Ba", 0.1579, 0.9136, 0.8067], ["Mg", 0.5811, 0.9599, 0.8299], ["O", 0.9374, 0.4892, 0.6726], ["O", 0.0821, 0.8246, 0.6915], ["Ba", 0.519, 0.3055, 0.6029], ["O", 0.9881, 0.4861, 0.5665], ["O", 0.6773, 0.1361, 0.9127], ["O", 0.2433, 0.6453, 0.6963], ["Ba", 0.2627, 0.2647, 0.7717], ["Ba", 0.8712, 0.1637, 0.7905], ["O", 0.378, 0.8077, 0.9135], ["O", 0.7235, 0.1604, 0.7562], ["O", 0.6826, 0.3281, 0.5667], ["Ba", 0.9311, 0.0207, 0.7289], ["Mg", 0.4899, 0.1563, 0.8243], ["O", 0.5087, 0.527, 0.9676], ["O", 0.892, 0.9596, 0.6778], ["Mg", 0.3237, 0.8209, 0.9479], ["O", 0.3824, 0.1414, 0.794], ["O", 0.2183, 0.7573, 0.6466], ["Ba", 0.1549, 0.9998, 0.6445], ["O", 0.5101, 0.905, 0.6658], ["O", 0.186, 0.1528, 0.7294], ["Ba", 0.3564, 0.6093, 0.8831], ["Ba", 0.7022, 0.8775, 0.6407], ["Ba", 0.4751, 0.9528, 0.7747], ["O", 0.5211, 0.4966, 0.5649], ["Mg", 0.642, 0.0947, 0.7227], ["O", 0.0049, 0.0249, 0.5656], ["Mg", 0.0005, 0.8319, 0.9547], ["O", 0.1654, 0.8275, 0.9637], ["O", 0.8307, 0.6703, 0.9634], ["Ba", 0.1281, 0.5299, 0.7928], ["Ba", 0.1382, 0.6726, 0.6012], ["Ba", 0.9377, 0.2697, 0.5939], ["O", 0.6409, 0.633, 0.6138], ["Mg", 0.1766, 0.1754, 0.5813], ["O", 0.1769, 0.3457, 0.9642], ["Ba", 0.6048, 0.825, 0.9363], ["Mg", 0.8889, 0.79, 0.6876], ["Ba", 0.4733, 0.4845, 0.8249], ["O", 0.4437, 0.7759, 0.6159], ["O", 0.7303, 0.6494, 0.802], ["O", 0.2064, 0.3665, 0.8189], ["O", 0.4946, 0.9837, 0.9636], ["Mg", 0.9983, 0.8588, 0.5772], ["O", 0.1546, 0.3254, 0.5665], ["O", 0.1509, 0.4686, 0.6289], ["Mg", 0.8334, 0.6877, 0.6221], ["Mg", 0.6692, 0.6704, 0.5776], ["Mg", 0.343, 0.0059, 0.5798], ["O", 0.9675, 0.2217, 0.8809], ["O", 0.6003, 0.3761, 0.6526], ["Ba", 0.4582, 0.0132, 0.885], ["O", 0.854, 0.1884, 0.6433], ["O", 0.1967, 0.7781, 0.7757], ["O", 0.8114, 0.1448, 0.9644], ["Mg", 0.8045, 0.4973, 0.6513], ["Mg", 0.579, 0.5396, 0.648], ["Mg", 0.8026, 0.8524, 0.8108], ["O", 0.3355, 0.6701, 0.9653], ["Ba", 0.0328, 0.6911, 0.7359], ["Mg", 0.8836, 0.3117, 0.7358], ["Mg", 0.0046, 0.3827, 0.6546], ["Ba", 0.3556, 0.516, 0.5949], ["O", 0.6394, 0.8781, 0.8024], ["O", 0.9744, 0.0027, 0.7942], ["O", 0.1648, 0.8536, 0.5662], ["O", 0.7878, 0.9132, 0.9048], ["O", 0.6592, 0.9797, 0.8633], ["O", 0.6566, 0.8291, 0.5663], ["Ba", 0.9979, 0.1763, 0.9327], ["Mg", 0.9166, 0.1413, 0.6759], ["O", 0.3303, 0.6802, 0.5655], ["Mg", 0.7818, 0.0769, 0.8913], ["O", 0.0562, 0.3513, 0.754], ["O", 0.8533, 0.5237, 0.6148], ["O", 0.3985, 0.96, 0.8376], ["Ba", 0.8014, 0.3017, 0.8514], ["O", 0.8295, 0.173, 0.7064], ["O", 0.1047, 0.2975, 0.6732], ["O", 0.231, 0.2368, 0.6168], ["O", 0.4334, 0.5409, 0.9192], ["O", 0.9894, 0.8584, 0.6131], ["O", 0.781, 0.6631, 0.6593], ["O", 0.5732, 0.6479, 0.8621], ["O", 0.8796, 0.8707, 0.8456], ["Ba", 0.226, 0.4175, 0.7119], ["O", 0.5074, 0.4551, 0.7543], ["O", 0.6438, 0.3124, 0.9634], ["O", 0.8413, 0.6771, 0.5656], ["O", 0.3805, 0.0368, 0.6167], ["O", 0.5778, 0.3357, 0.8431], ["Ba", 0.6863, 0.3748, 0.7805], ["Mg", 0.3423, 0.5086, 0.9512], ["Mg", 0.8313, 0.5025, 0.5781], ["Ba", 0.6313, 0.4894, 0.9331], ["Ba", 0.0642, 0.1447, 0.846], ["Mg", 0.4968, 0.8375, 0.5801], ["O", 0.006, 0.9989, 0.964], ["Ba", 0.6458, 0.7026, 0.7594], ["Mg", 0.1077, 0.6764, 0.6764], ["O", 0.3304, 0.1632, 0.5662], ["Mg", 0.4006, 0.8991, 0.6352], ["Mg", 0.725, 0.8375, 0.8689], ["Mg", 0.6569, 0.1567, 0.9483], ["O", 0.6626, 0.1522, 0.8156], ["O", 0.4031, 0.5257, 0.6554], ["Ba", 0.639, 0.1783, 0.665], ["Ba", 0.3016, 0.0312, 0.7144], ["O", 0.4989, 0.9979, 0.5656], ["Ba", 0.8086, 0.61, 0.8424], ["Ba", 0.6502, 0.4512, 0.7114], ["O", 0.4832, 0.9088, 0.7279], ["O", 0.9178, 0.4772, 0.8182], ["Mg", 0.2299, 0.3538, 0.6444], ["O", 0.82, 0.7434, 0.7237]]}, "definitions": "The barrier for holes is the channel's valence edge less the insulator's, and that for electrons is the insulator's conduction edge less the channel's. By our own rule, the glass's valence edge passes over one filled level for every 20 anions, which in oxides usually puts it 0.2 to 0.7 eV under the highest, and with nitrogen can put it further. Its conduction edge passes over up to as many empty levels that are spread over fewer than ten atoms.", "run_times": ["r²SCAN and HSE06 on the channel's crystal (4 atoms): 11 s on 16 vCPUs (Intel Xeon).", "melt, quench and vibrations of the glass with PET-MAD, 6 runs (108 atoms): 1,715 to 1,792 s each on 4 vCPUs (AMD EPYC).", "r²SCAN relaxation of the glass in the DFT code, 6 runs (108 atoms): 270 to 748 s each on 16 vCPUs (AMD EPYC, Intel Xeon).", "levels of the glass in the DFT code, once with HSE06 and twice with dielectric-dependent PBE0, 6 runs (108 atoms): 452 to 704 s each on 16 vCPUs (AMD EPYC, Intel Xeon).", "melt and quench of the insulator on the channel with PET-MAD, 10 runs (289 atoms): 1,244 to 2,192 s each on 16 vCPUs (AMD EPYC).", "r²SCAN relaxation of the stack in the DFT code, 10 runs (379 atoms): 431 to 1,512 s each on 16 vCPUs (AMD EPYC, Intel Xeon)."]}